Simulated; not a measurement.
{"material": "amorphous AlN", "defect": "interstitial Li", "method": "These results are calculated by density functional theory, in the hybrid HSE06 unless a key names another functional. The film is modelled by 6 periodic cells, with no surface, which were chosen from 12 for a low energy and a wide gap. First the learned potential PET-MAD-S 1.6 quenched them from the melt at about 100 K/ps, with springs to keep hot anions from pairing. r²SCAN then aged each by keeping whichever of over 100 local disturbances lowered it, and r²SCAN+rVV10 relaxed it to zero stress. Plain r²SCAN then relaxed its atoms once more. Each site is a random hollow of a cell. The film only relaxes about the defect, and isn't melted or annealed with it, so an impurity that was there during growth may be bonded otherwise. The search can move the defect by a bond or more, and to another place at each charge. Our plane-wave PAW DFT code relaxed each charge at fixed volume and spin, first in r²SCAN (500 eV) from distorted starts and from the neighbouring charges' structures, and then in HSE06 (450 eV) from the best of those, at the k-point (¼, ¼, ¼), with Γ too for the band edges. Spin–orbit coupling and zero-point motion are left out. Charged cells have Kumagai and Oba's correction, and vertical levels that of Gake et al., both in our own code, with the film's dielectric constants from perturbation theory in r²SCAN, at Γ in one to three of its cells.", "known_error": "In our tests, mostly on vacancies, H and main-group guests in oxides and nitrides, a site's thermodynamic level in HSE06 moved by 0.05 eV in VASP at the same structures (root mean square), by 0.2 in a cell four times as large, and by 0.2 with 60% more starts, which moved a mean of six sites by 0.1. Most hardly moved, and a few by 1 eV or more. Those starts moved HSE06's vertical levels by 0.4 eV, and formation energies in both HSE06 and r²SCAN by 0.2, apart from two sites in Si₃N₄. Where we compared them, HSE06's gaps of such cells lay from about 1.5 eV under measured ones (SiO₂ and AlN) to about 1 over (Nb₂O₅), so whether a level near an edge is in a real film's gap isn't settled.", "check_against_measurements": "We found no measured level of an identified defect in an amorphous nitride. In HSE06, eleven vertical levels in amorphous oxides were 0.9 eV from measured absorption, photoemission and detrapping energies (root mean square), which misses our bar of 0.6, though an absorption also has the attraction that these leave out. The error in a change was 1.2 eV, against 2.1 for predicting none. HSE06's thermodynamic levels in two silicate glasses failed against redox potentials in melts: under 80% of pairs were in order, and changes were worse than predicting none. A melt compensates each charge and these cells don't, and the errors follow the defect's charge, by about 1 eV for each unit.", "definitions": "A level is the Fermi level at which two relaxed charges are equal in energy, whatever barrier lies between them. A vertical level keeps the atoms of its first charge, and has no attraction between electron and hole. Each method's edges are its own highest filled and lowest empty levels of the same cell with nothing added. They can be tail states, and they and the film's own traps can lie on the miscoordinated atoms that a fast quench leaves. U is the level at which a charge gains an electron less that at which it loses one. It is given only at sites where every carrier is on or beside the defect, and the spin on the Li changes in both steps with no bond between anions made or broken, so its mean needn't be the difference of the mean levels. A carrier counts as spread if under about half of it lies in a sphere of 15 atoms' volume. So small a cell can't hold a shallow, hydrogen-like state. A state with no unpaired electron is spin-restricted. Each method has its own state of each charge, which is the lowest that it found, except that one with a spread carrier has to be 0.7 eV lower to count, and one with a carrier trapped elsewhere 0.5 eV. Charges that weren't tried can be lower, as the film itself can trap further carriers. A bond is any contact within 0.45 Å of the covalent radii's sum that no third atom bridges at over 80°. Formation energies have the Fermi level at the method's own valence edge, and exchange atoms with bcc Li. They leave out what the glass itself gained, where undoing the defect shows a gain. If the Li held all the change, its formal valence would be the charge. An atom's spin or share is that in its Voronoi cell.", "charges_tried": ["+1", "0"], "site": "5 of 6", "place_angstrom": [6.37, 2.27, 0.43], "the_host_cells_atoms_by_number_of_bonds_in_r2scan": {"Al": {"3": 2, "4": 50, "5": 2}, "N": {"3": 3, "4": 48, "5": 3}}, "structure_before_relaxing_made_from_the_r2scan_host": {"lattice_angstrom": [[10.479, -0.015, 0.032], [-0.015, 10.631, 0.062], [0.032, 0.062, 10.522]], "positions_angstrom": {"Al1": [3.15, 1.69, 5.89], "Al2": [1.75, 6.84, 5.74], "Al3": [10.29, 4.78, 3.6], "Al4": [6.52, 10.63, 10.24], "Al5": [8.08, 7.09, 2.48], "Al6": [2.25, 2.77, 8.8], "Al7": [0.48, 4.71, 6.62], "Al8": [5.97, 8.87, 3.47], "Al9": [9.98, 8.97, 7.02], "Al10": [8.47, 1.55, 9.95], "Al11": [3.83, 9.45, 5.52], "Al12": [2.97, 8.74, 2.9], "Al13": [4.85, 1.46, 7.86], "Al14": [4.55, 6.6, 1.9], "Al15": [8.0, 0.51, 7.07], "Al16": [7.97, 5.59, 5.41], "Al17": [8.32, 9.63, 1.28], "Al18": [0.63, 9.84, 2.33], "Al19": [9.01, 6.24, 8.34], "Al20": [2.17, 10.35, 8.19], "Al21": [5.87, 0.84, 5.16], "Al22": [10.29, 8.22, 10.36], "Al23": [2.81, 4.69, 3.76], "Al24": [1.4, 5.69, 9.27], "Al25": [7.61, 2.98, 6.95], "Al26": [4.69, 9.55, 8.3], "Al27": [9.5, 5.53, 0.59], "Al28": [3.67, 4.59, 6.86], "Al29": [9.61, 3.19, 1.52], "Al30": [6.46, 1.45, 2.33], "Al31": [1.29, 6.65, 1.68], "Al32": [5.45, 3.51, 4.5], "Al33": [6.77, 8.62, 6.18], "Al34": [7.8, 8.93, 8.92], "Al35": [0.27, 1.67, 6.6], "Al36": [8.44, 10.18, 4.32], "Al37": [1.11, 10.14, 5.19], "Al38": [10.3, 7.6, 4.13], "Al39": [8.29, 2.49, 4.54], "Al40": [2.15, 4.25, 1.29], "Al41": [4.29, 5.2, 9.83], "Al42": [3.2, 1.28, 3.08], "Al43": [3.3, 7.14, 7.7], "Al44": [6.4, 7.1, 0.09], "Al45": [0.46, 1.57, 3.57], "Al46": [6.67, 4.56, 1.71], "Al47": [0.76, 0.87, 0.32], "Al48": [4.6, 3.0, 1.59], "Al49": [9.87, 3.48, 9.01], "Al50": [4.78, 6.69, 4.98], "Al51": [6.12, 6.61, 7.74], "Al52": [3.08, 8.1, 10.41], "Al53": [7.17, 4.3, 9.81], "Al54": [3.65, 0.27, 0.32], "N55": [0.52, 8.19, 5.66], "N56": [8.35, 9.56, 6.15], "N57": [5.46, 4.02, 0.19], "N58": [6.38, 1.46, 6.85], "N59": [1.44, 0.96, 2.08], "N60": [7.03, 8.83, 0.12], "N61": [2.55, 4.32, 9.96], "N62": [4.51, 6.86, 0.05], "N63": [4.45, 1.88, 4.63], "N64": [1.21, 5.18, 4.79], "N65": [0.7, 3.12, 7.72], "N66": [4.61, 1.12, 1.71], "N67": [10.1, 2.3, 10.51], "N68": [3.46, 7.63, 5.92], "N69": [1.12, 8.05, 2.85], "N70": [10.17, 9.85, 0.72], "N71": [7.52, 0.82, 0.94], "N72": [9.23, 7.23, 1.07], "N73": [8.23, 4.23, 0.87], "N74": [10.2, 10.42, 3.93], "N75": [2.76, 10.07, 4.18], "N76": [8.03, 3.07, 8.78], "N77": [2.99, 3.21, 2.56], "N78": [7.16, 3.85, 5.32], "N79": [7.3, 1.01, 3.95], "N80": [6.04, 3.28, 2.76], "N81": [4.96, 0.36, 9.4], "N82": [1.91, 5.82, 7.39], "N83": [6.17, 8.52, 7.93], "N84": [3.09, 8.7, 8.66], "N85": [1.46, 1.66, 5.15], "N86": [6.47, 6.35, 1.88], "N87": [8.98, 1.88, 6.21], "N88": [9.02, 6.21, 3.88], "N89": [6.53, 6.78, 5.82], "N90": [3.71, 0.08, 6.93], "N91": [3.1, 9.31, 1.16], "N92": [3.58, 2.82, 7.44], "N93": [2.9, 5.79, 2.19], "N94": [2.22, 0.99, 9.6], "N95": [9.24, 5.37, 6.74], "N96": [5.63, 9.62, 5.1], "N97": [1.43, 7.2, 10.4], "N98": [7.24, 6.08, 9.14], "N99": [9.44, 8.08, 8.59], "N100": [7.76, 8.91, 3.01], "N101": [4.2, 4.88, 5.02], "N102": [8.02, 0.14, 8.86], "N103": [0.66, 10.47, 7.12], "N104": [4.56, 7.74, 3.34], "N105": [0.38, 4.84, 1.72], "N106": [4.53, 5.74, 8.02], "N107": [10.12, 5.24, 9.42], "N108": [9.69, 2.97, 3.39], "Li109": [6.37, 2.27, 0.43]}}, "gap_in_hse06_ev": 3.39, "gap_in_r2scan_ev": 2.66, "levels": [{"charges": "+1/0", "above_valence_edge_in_hse06_ev": 2.61, "below_conduction_edge_in_hse06_ev": 0.78, "above_valence_edge_in_r2scan_ev": 1.99, "notes_on_hse06": ["Here a carrier lies mainly on the film's atoms beyond the defect's first neighbours at charge 0, in a trap that the film has anyway or that the defect made."]}], "states_in_hse06": [{"charge": "+1", "unpaired_electrons": 0, "lowest_of_the_charges_tried_at_fermi_levels": "below 2.61 eV", "formation_energy_in_r2scan_ev": -1.79, "correction_included_in_hse06_ev": 0.21, "bonds_of_the_added_Li": "N at 1.99, N at 2.05, N at 2.08, N at 2.22 Å", "unpaired_electrons_tried_in_either_method": [0], "starts": {"HSE06": 1, "r²SCAN": 7}, "largest_force_ev_per_angstrom": 0.013, "relaxed_positions_of_atoms_that_moved_over_0.15_angstrom": {"Al17": [8.47, 9.14, 1.25], "Al48": [4.49, 3.1, 1.76], "N71": [7.27, 1.15, 0.77], "Li109": [5.6, 2.03, -0.11]}}, {"charge": "0", "unpaired_electrons": 1, "carriers": "some trapped elsewhere in the film", "lowest_of_the_charges_tried_at_fermi_levels": "above 2.61 eV", "formation_energy_in_r2scan_ev": 0.2, "bonds_of_the_added_Li": "N at 2.00, N at 2.06, N at 2.07, N at 2.15 Å", "atoms_with_most_spin": [{"atom": "Al8", "spin": 0.47, "from_the_added_atom_angstrom": 4.9, "bonds": "N at 1.89, N at 1.89, N at 1.95 Å"}, {"atom": "Al30", "spin": 0.11, "from_the_added_atom_angstrom": 2.6, "bonds": "N at 1.83, N at 1.91, N at 2.00, N at 2.01 Å"}], "unpaired_electrons_tried_in_either_method": [1], "starts": {"HSE06": 2, "r²SCAN": 13}, "largest_force_ev_per_angstrom": 0.007, "relaxed_positions_of_atoms_that_moved_over_0.15_angstrom": {"Al5": [8.02, 6.98, 2.59], "Al8": [5.93, 9.1, 3.32], "Al17": [8.49, 9.12, 1.29], "Al30": [6.32, 1.37, 2.34], "Al48": [4.49, 3.12, 1.75], "N66": [4.46, 1.29, 1.6], "N71": [7.25, 1.16, 0.77], "N77": [2.87, 3.23, 2.66], "N100": [7.84, 8.81, 3.08], "Li109": [5.58, 2.02, -0.08]}}]}